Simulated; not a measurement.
{"formula": "Y6AgGa2", "space_group": "Immm", "property": "relaxed structure and formation energy", "method": {"name": "r²SCAN", "program": "dft", "known_error": "On alloys and other crystals with few anions or none in our tests, it missed measured formation enthalpies by 0.05 eV per atom and volumes by 1.5% on average. Its competing phases and elements may have used any of our builds. Put on one zero, their energies agreed within 0.13 meV per atom in nine of ten, but about one magnetic run in fifty ended in another state."}, "notes": ["A learned potential took the relaxation's first steps, and DFT finished it. No distortion of lower symmetry was looked for, except any that an order of spins or orbitals brings, so the crystal may be unstable against one.", "The hull is built from a list of measured and predicted phases of these elements, in the same method. Most of those were relaxed by a learned potential and then loosely by DFT, which in a few left the potential's cell as it was.", "In our tests the cohesive energies of 22 transition metals missed by 0.4 eV per atom on average, and a compound carries its elements' errors in proportion.", "The states at the Fermi level are averaged over about 0.1 eV.", "A label such as Y1 counts that element's sites, in the structure's order.", "The formation energy is relative to hcp Y (ferromagnetic in r²SCAN, unlike the real metal; the moments lower that metal by about 40 meV per Y atom), fcc Ag and α-Ga.", "Our list of phases has no other structure of this formula, so none was compared."], "values": {"formation_energy_eV_per_atom": -0.415, "energy_above_hull_meV_per_atom": 22, "cohesive_energy_eV_per_atom": 4.11, "band_gap_eV": 0.0, "states_at_fermi_level_per_eV_per_atom": 0.54, "unenhanced_sommerfeld_coefficient_mJ_per_K2_per_mol_of_atoms": 1.27, "density_g_per_cm3": 5.31, "volume_Å3_per_atom": 27.11, "magnetic_order": "none", "dimensions_of_bonding": 3, "is_polar": false, "nearest_neighbours_Å": {"Ga–Ga": 2.51, "Y–Ga": 2.88, "Y–Ag": 3.17}, "neighbours": {"Y1": "3 Ga (1 at 2.88 and 2 at 3.03 Å), 1 Ag at 3.43 Å and 10 Y at 3.55 to 3.90 Å", "Y2": "2 Ga at 3.01 and 3.25 Å, 2 Ag at 3.19 and 3.23 Å and 9 Y at 3.55 to 3.76 Å", "Y3": "3 Ga (2 at 3.06 and 1 at 3.15 Å), 2 Ag at 3.17 and 3.79 Å and 9 Y at 3.46 to 3.80 Å", "Ag1": "8 Y (4 at 3.17 and 4 at 3.19 Å) and 2 Ga at 3.42 Å", "Ag2": "12 Y (4 at 3.23, 4 at 3.43 and 4 at 3.79 Å) [icosahedron]", "Ga1": "1 Ga at 2.81 Å, 8 Y (2 at 3.01, 4 at 3.03 and 2 at 3.15 Å) and 1 Ag at 3.42 Å", "Ga2": "1 Ga at 2.51 Å and 8 Y (2 at 2.88, 4 at 3.06 and 2 at 3.25 Å)"}, "lowest_mixture_of_other_formulas": [{"formula": "Y3Ga2", "space_group": "I4/mcm", "share_of_atoms": 0.556, "formation_energy_eV_per_atom": -0.653, "structure_is_from": "the Materials Project"}, {"formula": "Y2Ag", "space_group": "Pnma", "share_of_atoms": 0.333, "formation_energy_eV_per_atom": -0.221, "structure_is_by_analogy": true}, {"formula": "Y", "share_of_atoms": 0.111}], "energy_above_that_mixture_meV_per_atom": 22}, "structure": {"cell": {"a": 9.648, "b": 9.7, "c": 10.427}, "sites": [["Y", "8l", 0, 0.299, 0.3236], ["Y", "8m", 0.1948, 0, 0.2477], ["Y", "8n", 0.1795, 0.2743, 0], ["Ag", "2a", 0, 0, 0], ["Ag", "2c", 0.5, 0.5, 0], ["Ga", "4e", 0.3546, 0, 0], ["Ga", "4j", 0.5, 0, 0.3798]], "relaxed_in": "r²SCAN", "before_relaxation": {"source": "a calculated one from the Alexandria database", "space_group": "Immm", "cell": {"a": 9.65, "b": 9.741, "c": 10.406}, "sites": [["Y", "8l", 0, 0.2969, 0.3236], ["Y", "8m", 0.1958, 0, 0.2482], ["Y", "8n", 0.1793, 0.2734, 0], ["Ag", "2a", 0, 0, 0], ["Ag", "2c", 0.5, 0.5, 0], ["Ga", "4e", 0.3549, 0, 0], ["Ga", "4j", 0.5, 0, 0.3784]]}}, "notes_on_the_results": {"notes": ["The relaxed crystal is itself among the listed phases, one from Alexandria.", "No lower state came from starting with parallel or opposed spins."]}, "run_times": {"relaxation_and_ground_state": ["The learned potential PET-MAD, first guess at the structure, which DFT may not use (18 atoms): 17 s on 4 vCPUs (AMD EPYC).", "r²SCAN single point, 3 runs (18 atoms): from 17 s (4×4×4 k-mesh, light settings) to 58 s (3×3×3 k-mesh, spin-polarised) on 4 vCPUs (AMD EPYC), summing to 92 s.", "r²SCAN single point, 9 runs: from 9 s (18 atoms, 192 k-points) to 54 s (36 atoms, 36 k-points, spin-polarised, light settings) on 16 vCPUs, summing to 4.0 min.", "r²SCAN relaxation (18 atoms, 96 k-points, 6 steps): 23 s on 16 vCPUs (AMD EPYC).", "r²SCAN single point with band energies (18 atoms, 96 k-points, bands at 107 k-points): 21 s on 16 vCPUs (AMD EPYC).", "Together these used 82 vCPU-minutes."]}}